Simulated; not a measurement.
{"formula": "Hf4C3N", "space_group": "Pm-3m", "property": "relaxed structure and formation energy", "method": {"name": "r²SCAN", "program": "dft", "known_error": "On alloys and other crystals with few anions or none in our tests, it missed measured formation enthalpies by 0.05 eV per atom and volumes by 1.5% on average. Its competing phases and elements may have used any of our builds. Put on one zero, their energies agreed within 0.13 meV per atom in nine of ten, but about one magnetic run in fifty ended in another state."}, "notes": ["A learned potential took the relaxation's first steps, and DFT finished it. No distortion of lower symmetry was looked for, except any that an order of spins or orbitals brings, so the crystal may be unstable against one.", "The values with spin–orbit coupling rest on a further run, with no atom moved. All the others leave it out.", "The hull is built from a list of measured and predicted phases of these elements, in the same method. Most of those were relaxed by a learned potential and then loosely by DFT, which in a few left the potential's cell as it was.", "In our tests the cohesive energies of 22 transition metals missed by 0.4 eV per atom on average, and a compound carries its elements' errors in proportion.", "The states at the Fermi level are averaged over about 0.1 eV.", "A label such as Hf1 counts that element's sites, in the structure's order.", "The formation energy is relative to hcp Hf, graphite and N₂ molecules."], "values": {"formation_energy_eV_per_atom": -1.347, "energy_above_hull_meV_per_atom": 2, "cohesive_energy_eV_per_atom": 7.98, "band_gap_eV": 0.0, "states_at_fermi_level_per_eV_per_atom": 0.16, "unenhanced_sommerfeld_coefficient_mJ_per_K2_per_mol_of_atoms": 0.38, "density_g_per_cm3": 12.93, "volume_Å3_per_atom": 12.26, "magnetic_order": "none", "formation_energy_with_spin_orbit_eV_per_atom": -1.345, "band_gap_with_spin_orbit_eV": 0.0, "states_at_fermi_level_with_spin_orbit_per_eV_per_atom": 0.16, "dimensions_of_bonding": 3, "is_polar": false, "nearest_neighbours_Å": {"Hf–C": 2.31, "Hf–N": 2.31}, "neighbours": {"Hf1": "6 C at 2.31 Å and 12 Hf at 3.26 Å [HfC₆ octahedron]", "Hf2": "4 C at 2.31 Å, 2 N at 2.31 Å and 12 Hf at 3.26 Å [HfC₄N₂ octahedron]", "C": "6 Hf at 2.31 Å", "N": "6 Hf at 2.31 Å"}, "lowest_mixture_of_other_formulas": [{"formula": "Hf5C4N", "space_group": "Immm", "share_of_atoms": 0.625, "formation_energy_eV_per_atom": -1.302, "structure_is_from": "Alexandria"}, {"formula": "Hf3C2N", "space_group": "Immm", "share_of_atoms": 0.375, "formation_energy_eV_per_atom": -1.428, "structure_is_from": "Alexandria"}], "energy_above_that_mixture_meV_per_atom": 2}, "structure": {"cell": {"a": 4.612}, "sites": [["Hf", "1a", 0, 0, 0], ["Hf", "3c", 0, 0.5, 0.5], ["C", "3d", 0.5, 0, 0], ["N", "1b", 0.5, 0.5, 0.5]], "relaxed_in": "r²SCAN", "before_relaxation": {"source": "a calculated one from the Alexandria database", "space_group": "Pm-3m", "cell": {"a": 4.622}, "sites": [["Hf", "1a", 0, 0, 0], ["Hf", "3c", 0, 0.5, 0.5], ["C", "3d", 0.5, 0, 0], ["N", "1b", 0.5, 0.5, 0.5]]}}, "notes_on_the_results": {"notes": ["Through its 6 C, Hf1 shares edges with 12 Hf, and corners with 6 Hf (Hf–C–Hf 180°). Through its 4 C and 2 N, Hf2 shares edges with 12 Hf, and corners with 6 Hf (Hf–N/C–Hf 180°).", "Another structure of this formula, one from the Materials Project in space group R-3m, lies 6 meV per atom above the crystal.", "No lower state came from starting with parallel spins."]}, "run_times": {"relaxation_and_ground_state": ["The learned potential PET-MAD, first guess at the structure, which DFT may not use (8 atoms): 10 s on 4 vCPUs (AMD EPYC).", "r²SCAN single point, 5 runs (8 atoms): from 5 s (500 k-points, light settings) to 9 s (11×11×11 k-mesh) on 4 vCPUs (AMD EPYC), summing to 38 s.", "r²SCAN relaxation (8 atoms, 500 k-points, 2 steps): 7 s on 4 vCPUs (AMD EPYC).", "r²SCAN single point with band energies (8 atoms, 500 k-points, bands at 91 k-points): 11 s on 4 vCPUs (AMD EPYC).", "r²SCAN single point with density of states (8 atoms, 256 k-points, 2,048-point k-mesh for the density of states): 9 s on 4 vCPUs (AMD EPYC).", "r²SCAN+SOC single point with density of states (8 atoms, 256 k-points, 2,048-point k-mesh for the density of states): 12 s on 16 vCPUs (AMD EPYC).", "Together these used 8.2 vCPU-minutes."]}}